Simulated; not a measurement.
{"what": "Modifying a surface, as before an etch: H replaced by I, on Ge(100)-(2×1), with one H on each dimer atom", "coverage": "8 exchanges in the cell, which is 6.3 per nm², or 1 for each (1×1) cell of the unreconstructed face", "series": "The coverage changes, through 1, 2, 4, 6 and 8 in the cell.", "method": "Plane-wave PAW DFT in our DFT code, with a smooth cutoff centred on 570 eV, a Γ-centred 3×3 mesh, a dipole correction, and Gaussian smearing of 0.02 eV, extrapolated to zero. Slabs and gases were relaxed in r²SCAN+rVV10. RPBE, rev-vdW-DF2 and HSE06 are single points on the r²SCAN+rVV10 structures and lattice, and of those only rev-vdW-DF2 has dispersion. The cell keeps the untreated lattice, so a modified layer can be strained. Energies have no zero-point, thermal or spin–orbit terms, and none is a barrier. Each slab's energy had a search for lower electronic states, spin-polarised ones included (a lighter one in HSE06). Each gas is the lowest of a few shapes, in each functional's own lowest spin, which needn't be the measured ground state.", "starting_surface": "Ge₅₆H₂₄, over 128.0 Å². The slab was cut from the bulk crystal, with 7 atomic layers and an H-capped back. The lowest 2 layers and their H are held.", "search": "Basin hopping with short anneals, on the learned potentials PET-MAD-XS and PET-MAD-S (1.6), which have no spin, tried 9,530 structures, with the added atoms on the surface, in its bonds and beneath it. The lowest structures on like materials, from other starting surfaces, at a lower coverage (repeated at other sites) and with other added elements were also tried here, first on a learned potential. The surface's own atoms could move, but none was added or lost beyond the exchange, which fixes only the net composition. A structure didn't count if a molecule had come off (but for a hydride that hydrogen bonds hold), if two like added atoms had bonded, if one lay among the held atoms, or if it stood over 6 Å above the starting top. DFT calculated 16 of them and relaxed 5, with PET-MAD-S choosing the optimiser's steps. The lowest in this cell needn't be the real surface's form, nor one that it can reach.", "known_errors": "This kind's check against measurements passed for structures, and missed for energies and levels. In r²SCAN+rVV10, 25 bond lengths of adatoms on metals, Si and Ge were off by a mean 1.3% (0.03 Å), and the commonest site was right in all 30 layers, though for I on Ni(100) the lowest structure was a rebuilt one, and not the measured overlayer. It overbound H, O, Cl and I on metals by a mean 12% of the bond to the free atom (0.41 eV in 14 cases, against a mark of 8%), and by 28% in the four with a halogen. On those 14, rev-vdW-DF2 erred by 12% and RPBE by 5%. They take the lowest calculated coverage, which can be below the measured one. In r²SCAN+rVV10, eight changes of a work function, ionisation energy or electron affinity were off by a mean 38% (0.51 eV, against a mark of 25%), and 11 of 12 measured signs were right. The largest error was 87% (2.6 eV), for O on diamond, where the search found a rebuilt layer that the real surface needn't have. No binding energy was checked on a semiconductor. Against nine measured enthalpies of reactions among main-group gases, the bare electronic energies were off by a mean 2% (0.16 eV) in r²SCAN+rVV10, 8% in RPBE, 5% in rev-vdW-DF2 and 2% in HSE06. Against four of tungsten's fluorides, which also lack spin–orbit coupling, r²SCAN+rVV10 overbound by a mean 7% (0.9 eV). Removal energies haven't been checked against measurements, and aren't etch rates. They can jump by several eV between coverages, with how well the hole heals. Of about 1,600 whose remaining atoms another calculation also reached, a fifth were over 10% lower with the rest in its lowest known form. RPBE's removal energies can be far below the others'. In one test each on Si, TiN and HfO₂, relaxing the slabs in RPBE at its own volume raised them by 1, 5 and 19% (up to 0.65 eV), which closed under a fifth of that difference. A second search, twice as hard and from another seed, ended over 0.05 eV a cell above or below the first in 3 of 78 plain overlayers, and in 33 of 76 rebuilt layers. Those 33 differed by a median 3% of the mean reaction energy (0.04 eV), and four by over 10%. On the same structures and one k-point, VASP differed from our DFT code by a mean 0.7% in both 173 reaction energies (0.01 eV) and 100 removal energies (0.03 eV).", "lowest_structure_in_r²SCAN+rVV10": "The added atoms lie on the surface, and break none of its back bonds.", "reaction_energies_eV (negative is downhill)": [{"reaction": "H(surface) + HI(g) → I(surface) + H₂(g)", "mean_from_the_starting_surface": {"r²SCAN+rVV10": -0.89, "RPBE": -0.54, "rev-vdW-DF2": -0.91, "HSE06": -0.61}, "methods_on_its_sign": "they agree", "mean_from_6_to_8_in_the_cell": {"r²SCAN+rVV10": -0.69, "RPBE": -0.19, "rev-vdW-DF2": -0.72, "HSE06": -0.33}}, {"reaction": "H(surface) + 1/2 I₂(g) → I(surface) + 1/2 H₂(g)", "mean_from_the_starting_surface": {"r²SCAN+rVV10": -0.94, "RPBE": -0.58, "rev-vdW-DF2": -0.92, "HSE06": -0.68}, "methods_on_its_sign": "they agree"}], "taking_off_an_atom": {"about": "The energy to take one atom of the surface into the gas, alone or with ligands from within 5 Å. PET-MAD-S ranked up to 12 unlike atoms that have enough within that reach, mostly with only their own and the nearest others, and DFT relaxed what the easiest of those left behind. That had no further search, so each value is an upper bound on its reaction's energy in this cell. A lone atom was taken from a modified site. Bonds and moves are net changes, since a like atom can drop into the hole. Only these products were tried.", "from_this_surface": [{"leaves_as": "GeI(g)", "its_unpaired_electrons_in_r²SCAN+rVV10": 1, "energy_eV": {"r²SCAN+rVV10": 4.21, "RPBE": 2.43, "rev-vdW-DF2": 3.33, "HSE06": 3.81}, "methods_on_the_sign": "they agree", "bonds_cut": {"Ge–Ge": 3}, "net_bonds_gained_by_the_rest": {"Ge–I": 1}, "its_ligands": "It had 1 of its 1 ligand already.", "atoms_tried": 3, "largest_move_of_the_rest_Å": 1.44, "doubts": ["Some of these results are doubtful; see the notes after them."], "notes_on_the_results": {"doubts": ["It has little or no gap in r²SCAN+rVV10, and the mesh was chosen for a slab with one."]}}, {"leaves_as": "GeI₂(g)", "its_unpaired_electrons_in_r²SCAN+rVV10": 0, "energy_eV": {"r²SCAN+rVV10": 3.52, "RPBE": 1.05, "rev-vdW-DF2": 2.46, "HSE06": 2.76}, "methods_on_the_sign": "they agree", "bonds_cut": {"Ge–Ge": 3, "Ge–I": 1}, "net_bonds_gained_by_the_rest": {"Ge–I": 1}, "its_ligands": "It had 1 of its 2 ligands, and took 1 from other atoms.", "atoms_tried": 3, "largest_move_of_the_rest_Å": 1.04}, {"leaves_as": "GeI₄(g)", "its_unpaired_electrons_in_r²SCAN+rVV10": 0, "energy_eV": {"r²SCAN+rVV10": 4.85, "RPBE": 1.76, "rev-vdW-DF2": 3.81, "HSE06": 3.66}, "methods_on_the_sign": "they agree", "bonds_cut": {"Ge–Ge": 3, "Ge–I": 3}, "its_ligands": "It had 1 of its 4 ligands, and took 3 from other atoms.", "atoms_tried": 2, "largest_move_of_the_rest_Å": 1.09}], "from_the_starting_surface": [{"leaves_as": "GeH(g)", "its_unpaired_electrons_in_r²SCAN+rVV10": 1, "energy_eV": {"r²SCAN+rVV10": 5.78, "RPBE": 4.53, "rev-vdW-DF2": 5.07, "HSE06": 5.62}, "methods_on_the_sign": "they agree", "bonds_cut": {"Ge–Ge": 3}, "its_ligands": "It had 1 of its 1 ligand already.", "atoms_tried": 3, "largest_move_of_the_rest_Å": 1.47, "with_the_rest_in_its_lowest_known_form": {"about": "Another calculation reached a lower structure of the remaining atoms, by taking GeCl off the surface with H replaced by Cl (1 in the cell). Getting there from this one may take several hops, which weren't calculated.", "energy_eV": {"r²SCAN+rVV10": 5.58, "RPBE": 4.3, "rev-vdW-DF2": 4.84, "HSE06": 5.41}}}]}, "the_modified_layer": {"about": "All in r²SCAN+rVV10, as means over each group. For the surface's own atoms, two numbers are the values before and after the modification. Bonds are judged by distance. A back bond joins two of the starting surface's atoms, other than H and terminal groups, and counts as broken once it's 25% longer or another atom has gone into it. ICOHP (more negative for a stronger covalent bond, and not a bond energy) and the bond order ICOBI come from our DFT code's own, still provisional projection, and compare only between bonds of the same elements. Bader's charges are left out where their basins are in doubt. Löwdin's depend on the projection, and show only trends.", "added_atoms": [{"atoms": "8 I, bonded to 1 Ge", "height_over_those_Å": 2.34, "Bader_charge_e": -0.28, "Löwdin_charge_e": -0.04, "I–Ge": {"length_Å": 2.521, "ICOHP_eV": -5.21, "ICOBI": 0.97}}], "lowest_and_highest_added_atom_over_the_starting_top_Å": [0.69, 1.12], "mean_distance_to_the_nearest_like_added_atom_Å": {"I": 3.9}, "the_surface's_atoms": [{"atoms": "8 Ge, bonded to 1 I of the added atoms", "rise_Å": 0.01, "Bader_charge_e": [0.31, 0.27], "change_of_Löwdin_charge_e": 0.03, "back_bonds_an_atom": {"before": 3.0, "kept": 3.0}, "kept_back_bonds": {"to": "Ge", "length_Å": [2.463, 2.474], "ICOHP_eV": [-5.08, -4.93], "ICOBI": [0.9, 0.836]}}], "broken_back_bonds_in_the_cell": 0}, "levels_eV": {"about": "The edges are the highest filled and lowest empty levels on the mesh, from the vacuum over the top face. The whole slab's are often states of its untreated back, so the upper half's take only levels with a third or more of their weight above about the starting slab's middle, and can jump by 1 eV or more as a level crosses that share. They are a thin slab's, which may be surface states, and aren't the bulk's ionisation energy or electron affinity.", "edges": {"r²SCAN+rVV10": {"before": {"whole_slab": [-4.92, -3.54], "upper_half": [-4.92, -3.54]}, "after": {"whole_slab": [-5.54, -4.41], "upper_half": [-5.54, -4.41]}}, "HSE06": {"before": {"whole_slab": [-5.09, -3.35], "upper_half": [-5.09, -3.35]}, "after": {"whole_slab": [-5.78, -4.23], "upper_half": [-5.78, -4.23]}}}, "rise_of_the_vacuum_level_over_the_held_atoms'_potential": {"r²SCAN+rVV10": 0.84, "RPBE": 0.72, "rev-vdW-DF2": 0.73, "HSE06": 0.89}}, "other_structures": {"others_that_r²SCAN+rVV10_relaxed_to_within_0.01_to_0.2_eV_a_cell": 1}, "structure": {"about": "Relaxed in r²SCAN+rVV10, in Cartesian Å, and without its 56 deepest atoms.", "cell": [[11.313, 0.0, 0.0], [0.0, 11.313, 0.0], [0.0, 0.0, 30.0]], "added": ["I 11.00 5.98 13.83", "I 5.34 0.32 13.83", "I 5.98 5.34 13.83", "I 0.32 11.00 13.83", "I 8.89 2.42 13.40", "I 3.23 8.08 13.40", "I 8.08 8.89 13.39", "I 2.42 3.24 13.39"], "others": ["Ge 5.08 0.58 11.33", "Ge 10.74 6.23 11.33", "Ge 6.23 5.08 11.33", "Ge 0.58 10.74 11.33", "Ge 8.01 3.30 11.21", "Ge 2.35 8.96 11.21", "Ge 8.96 8.01 11.21", "Ge 3.30 2.35 11.21", "Ge 9.86 4.33 10.01", "Ge 4.20 9.99 10.01", "Ge 6.98 1.46 10.01", "Ge 1.32 7.11 10.01", "Ge 7.11 6.98 10.01", "Ge 1.46 1.32 10.01", "Ge 4.33 4.20 10.01", "Ge 9.99 9.86 10.01"]}, "run_times": ["r²SCAN+rVV10 relaxation of the starting surface in our DFT code, with other functionals' single points (80 atoms): 1,788 s on 16 vCPUs (Intel Xeon).", "r²SCAN+rVV10 relaxations of a gas in our DFT code, with other functionals' single points, 7 runs (2 to 5 atoms): 29 to 588 s each on 8 vCPUs (AMD EPYC).", "relaxations with the treatment undone, on the learned potential PET-MAD-S (1.6): 49 s on 16 vCPUs (Intel Xeon 6975P-C).", "r²SCAN+rVV10 relaxations of the surfaces that products leave behind, in our DFT code, with other functionals' single points, 2 runs (78 atoms): 7,086 to 8,204 s each on 16 vCPUs (AMD EPYC, Intel Xeon).", "HSE06 single points in our DFT code, from r²SCAN+rVV10's states, 2 runs (80 atoms): 100 to 212 s each on one H100.", "a look for atoms to remove, on the learned potential PET-MAD-S (1.6), 2 runs: 26 to 40 s each on 16 vCPUs (AMD EPYC 9755, Intel Xeon).", "basin hopping on the learned potentials PET-MAD-XS and PET-MAD-S (1.6), 2 runs (80 atoms): 938 to 1,771 s each on 16 vCPUs (AMD EPYC, Intel Xeon).", "r²SCAN+rVV10 relaxations of a coverage's candidates in our DFT code, with other functionals' single points (80 atoms): 2,230 s on 16 vCPUs (AMD EPYC).", "relaxations with a learned potential, and not DFT, 2 runs (80 atoms): 1 s each on one shared H100."]}